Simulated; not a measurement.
{"formula": "Ag2GaAlSe4", "space_group": "I-4", "property": "point defect", "of": {"defect": "Si on Al's site"}, "method": {"name": "r²SCAN+rVV10 supercell at one k-point, searched from several starting structures in PBEsol, corrected for its size, and set against HSE06's band edges", "program": "VASP 6.6.1, with our DFT code for the band edges and the permittivity, and pydefect 0.10.1 for the correction", "known_error": "Twenty donors' levels were 0.15 eV from measured ones on average, but the seven deeper than 0.1 eV were 0.4 off and the worst 1.4; formation energies were 0.5 eV off for Schottky and Frenkel pairs, nearly all in halides, and a like calculation of neutral oxygen vacancies was 0.8 eV off."}, "notes": ["Charges from +1 to −1 were calculated, in a supercell of 48 atoms whose images lie 10.9 Å apart. There, at one mean-value k-point, away from Γ, VASP relaxed eleven defect structures with PBEsol, and then, with r²SCAN+rVV10, the best at each charge that the defect held. A relaxation stops, often at its first step in the second functional, once it is predicted to gain under 4 meV more in the first or 8 meV in the second, and that gain is counted. One that runs out of steps may have up to 50 meV left. The size correction (after Kumagai and Oba) uses a static permittivity of 9.2 to 9.4 by axis.", "The remaining notes are on the crystal's structure and ground state.", "r²SCAN+rVV10 puts Cu's and Ag's filled d levels too high, so such a compound's gap is typically 0.6 to 1.1 eV too narrow, and can close."], "caution": "Some of these results are doubtful; see the notes after them.", "values": {"host_band_gap_eV": 1.88, "stable_charges": [1, 0, -1], "transition_levels": [{"charges": "+1/0", "above_valence_band_eV": 1.86, "below_conduction_band_eV": 0.02, "kind": "shallow donor"}, {"charges": "0/-1", "above_valence_band_eV": 1.87, "below_conduction_band_eV": 0.01}], "formation_energy_with_fermi_level_at_valence_band_top_eV": {"+1": -0.43, "0": 1.43, "-1": 3.3}, "formation_energy_with_fermi_level_in_mid_gap_eV": 0.51, "growth_for_these_energies": {"favours_the_defect": "most", "chemical_potentials_from_elements_at_0_K_eV": {"Si": -0.63, "Al": -1.91}, "in_equilibrium_with": ["elemental Ag", "solid AgAlSe₂ from the Materials Project", "solid AgGaSe₂ from the Materials Project", "solid AgGaSiSe₄ from our own calculations"]}}, "structure": {"cell": {"a": 5.985, "c": 10.886}, "sites": [["Ag", "2a", 0, 0, 0], ["Ag", "2c", 0, 0.5, 0.25], ["Ga", "2b", 0, 0, 0.5], ["Al", "2d", 0, 0.5, 0.75], ["Se", "8g", 0.2163, 0.2509, 0.6259]], "relaxed_in": "r²SCAN+rVV10", "starting_structure": "a calculated one from the Open Quantum Materials Database"}, "ground_state": {"method": "r²SCAN+rVV10", "program": "our DFT code", "energy_above_hull_meV_per_atom": 1, "magnetic_order": "none"}, "notes_on_the_results": {"notes": ["Aligned by the mean electrostatic potential, HSE06's valence-band top lies 0.38 eV below r²SCAN+rVV10's, and its conduction-band bottom 0.23 eV above r²SCAN+rVV10's, whose gap is 1.27 eV with the supercell's settings. Unless it is said below, a deep level stays put while those edges move, so its depth changes by that edge's shift.", "The level (+1/0) is shallow: no deeper state of its electron was found by a search that began in PBEsol, and a hydrogen-like model with a calculated band mass of 0.15 free-electron masses binds it by roughly 0.023 eV.", "At a charge of +1, it has 4 Se at 2.31 Å, where Al had 4 Se at 2.39 Å. At a charge of −1, it has 3 Se at 2.43 to 2.47 Å and 2 Ag at 2.62 to 2.89 Å, where Al had 4 Se at 2.39 Å (of which 1 Se is now 3.84 Å away), and lies 1.7 Å off the site.", "These energies put the crystal 1 meV per atom above its competing phases of other formulas, which is within the functional's error, so it is taken as level with them, which narrows the chemical potentials' range or fixes them.", "With the Fermi level less than 0.43 eV above the valence-band top its energy is below zero, so it would form until it had pushed the Fermi level back.", "The level (0/−1) lies so near the conduction-band bottom that the charge −1 may not be stable. Only the nearest neighbours are listed, so longer bonds may be left out."]}, "run_times": {"this_property": ["Our DFT code, r²SCAN single point, 2 runs (8 atoms): 8 s (4×4×4 k-mesh) and 15 s (200 k-points) on 4 vCPUs (AMD EPYC).", "Our DFT code, r²SCAN single point with band energies, 3 runs (8 atoms): from 9 s (4×4×4 k-mesh, bands at 3 k-points) to 21 s (4×4×4 k-mesh, bands at 62 k-points) on 4 vCPUs (AMD EPYC), summing to 40 s.", "Our DFT code, HSE06 single point with band energies (8 atoms, 75 k-points, bands at 2 k-points): 57 s on 16 vCPUs (AMD EPYC).", "Our DFT code, r²SCAN DFPT Γ-point phonons, permittivity and Born charges with their ground state (8 atoms, 128 k-points, further k-points of its own for the field's response): 78 s on 16 vCPUs (AMD EPYC).", "pydefect, finite-size charge corrections, 15 runs: 2 to 3 s each on 4 vCPUs, summing to 32 s.", "Its runs, timed or not, include those on the perfect crystal, and any on an element, but not those behind its hull of competing phases."]}}